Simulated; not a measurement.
{"formula": "La2Rh4SnAs3", "space_group": "P-4m2", "property": "optical response and colour of a metal", "method": {"name": "r²SCAN", "program": "dft", "known_error": "In our tests on 21 metals, its reflectance near 633 nm missed the measured one by 4 percentage points in the median, but by 19 to 28 in copper, TiN and AuAl₂, and in an earlier test by 38 in VN."}, "notes": ["The spectrum is that of independent particles, without local fields or spin–orbit coupling. The free electrons' damping isn't calculated, but taken as 0.1 eV. The transitions between bands are smeared by 0.1 eV, and their lifetimes, which would smooth peaks and dips, are left out.", "A reflectance is a flat surface's at normal incidence, and the colour is that of its mirror reflection in daylight. They and ε are means over polarisations. The film is free-standing and has that mean ε, and the sunlight is AM1.5G. The sphere is far smaller than the wavelength, and a value for a range is a mean over photon energy.", "r²SCAN misplaces the f levels of La, so the transitions from or to them are unreliable.", "The lowest plasmon is taken as the first energy at which ε₁ rises through zero with an ε₂ under 2, or under 5 if that zero is sharp. The strongest peak of energy loss can lie far higher. Over 8 eV ε₁ often grazes zero, so the plasmon can be many eV wide, and another zero could have counted. Its energy hasn't been tested against measurement."], "values": {"unscreened_plasma_energy_of_free_electrons_eV": 3.44, "least_unscreened_plasma_energy_over_polarisations_eV": 2.78, "polarisation_of_plasmon_and_onset": "across c", "lowest_plasmon_eV": 14.22, "interband_onset_eV": null, "reflectance_percent": {"450 nm": 41, "550 nm": 43, "633 nm": 48, "650 nm": 50}, "permittivity_at_633_nm": {"ε1": -0.01, "ε2": 15}, "interband_ε2": {"0.5 eV": 42, "0.75 eV": 34, "1 eV": 31, "1.25 eV": 26, "1.5 eV": 17, "2 eV": 14, "3 eV": 12, "5 eV": 9.4}, "plasmonic_quality_−ε1/ε2_at_633_nm": 0.0, "colour_CIELAB": {"L*": 73, "a*": 2, "b*": 3, "C*": 4}, "sunlight_absorbed_by_an_opaque_piece_percent": 47, "daylight_through_a_10_nm_film_percent": 33, "width_of_hyperbolic_range_eV": 0.0, "absorption_of_a_small_sphere_in_water_um2_per_um3": {"400 to 700 nm": 18, "700 to 1350 nm": 6.6}, "mean_interband_ε2_from_800_to_2500_nm": 29}, "structure": {"cell": {"a": 4.273, "c": 10.553}, "sites": [["La", "2g", 0, 0.5, 0.2422], ["Rh", "1a", 0, 0, 0], ["Rh", "1b", 0.5, 0.5, 0], ["Rh", "2g", 0, 0.5, 0.6399], ["Sn", "1c", 0.5, 0.5, 0.5], ["As", "1d", 0, 0, 0.5], ["As", "2g", 0, 0.5, 0.8695]], "relaxed_in": "r²SCAN", "starting_structure": "a calculated one from the Alexandria database"}, "ground_state": {"method": "r²SCAN", "program": "dft", "energy_above_hull_meV_per_atom": 72, "magnetic_order": "none"}, "notes_on_the_results": {"notes": ["The free electrons' plasma energy is 3.44 eV (3.7 across c and 2.8 along c). The plasmon is given for light polarised across c, where the crystal conducts best. That polarisation's ε₁ first rises through zero at 1.50 eV, but with an ε₂ of 18 that is too damped to count as a plasmon. The lowest zero that is sharp, or has little loss, is the plasmon at 14.22 eV.", "For light polarised across c, the ε₂ of the transitions between bands is already over 1 at 0.3 eV, the lowest energy that is looked at, so no onset is given. A clear window, in which it stays under 1 just above the plasmon, is looked for only where the plasmon lies under 5 eV.", "At 633 nm, depending on the polarisation, it reflects 51% across c and 43% along c, a contrast of 8 points.", "The absorption of a small sphere of it in water has no strong, clear peak between 0.5 and 5 eV, but rises to 46 μm² per μm³ by 5 eV. The sphere's plasmon needs ε₁ near −3.5 and a small ε₂.", "From 5.04 eV to 6.47 eV, ε₁ is negative for one polarisation and positive for another, and that is the widest of several such stretches. But to count as hyperbolic it has to be larger in size than ε₂ in both, and no such range is 0.05 eV wide. Within that stretch it comes nearest at 6.24 eV, where ε is 0.76 + 7.4i across c and −0.76 + 7.2i along c."]}, "run_times": {"this_property": ["r²SCAN single point with independent-particle optics (10 atoms, 294 k-points, 147-point k-mesh for the optics, 176 bands, k·p interpolation between the k-points): 1.9 min on 4 vCPUs (AMD EPYC)."]}}